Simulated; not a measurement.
{"step": "Si–H + H in a bond of the channel → bare Si + H₂, in a cell of charge +1", "site": "a dangling bond on Si, backed by three Si", "place": "0.6 Å into the Si from interface 1, the upper (001) face of Si under HfSiO₄", "stack": "HfSiO₄ on Si(001)", "series": ["H that takes the H off one passivated site (at H114, a dangling bond on Si, backed by three Si) in a stack of HfSiO₄ on Si(001), by that H", "the step X–H + H in a bond of the channel → bare X + H₂, in a cell of charge +1 (X is the site's own atom), at the dangling bonds in a stack of HfSiO₄ on Si(001)"], "model": "The clean cell has 234 atoms and is 10.9 × 10.9 Å in the plane. It repeats 17 Å of Si and 16 Å of amorphous HfSiO₄, with no vacuum. The cell is a periodic stack of 17 Å of Si(001), at its own r²SCAN lattice in the plane, and 16 Å of amorphous HfSiO₄, of about 5.5 g/cm³. The channel's two faces have 24 Si–O and 4 Si–H bonds, and 2 Si–Si between their own atoms. The film has just enough oxygen to close every shell. The learned potentials NEP89 and PET-MAD melted the film and cooled it over about 160 ps, with restraints that kept the faces' chosen bonds, the layers and a small dipole, and kept it from crystallising. It was chosen from several such quenches for a clean gap and a weak field in the channel, in r²SCAN. r²SCAN made and undid 24 defects in it, to let it settle, and relaxed its atoms and its period. A real interface has many local structures, and this is only one model.", "method": "Plane-wave PAW DFT in our DFT code, with waves that fade out about a cutoff of 510 eV and end at 561, the one k-point (¼, ¼, ¼) and 0.01 eV of Gaussian smearing. A model of springs sketched routes for this step, with its possible partners and the sides from which they meet. A learned potential followed those, and proposed 3 routes. The meta-GGA r²SCAN took a single point at each one's top, and relaxed the ends of each, with all atoms free in a fixed lattice. It ran a climbing-image nudged elastic band of five inner images on 3 of them, and the one with about the lowest top is given, with a preference for the named bonds and for low ends. The screened hybrid HSE06 then relaxed that route's ends and band again. The values in the double range-separated hybrid HISS are single points on HSE06's structures. A charge's periodic images are removed by this study's own solution of Komsa and Pasquarello's model for layered dielectrics. A band edge is the bulk's in the same functional, lined up by the potential in its layer. Every functional's start, top and end were solved with a search for lower electronic states. This is one step at one site of one model, and another mechanism can be lower. The energies have no vibrations, tunnelling or temperature.", "known_errors": "Against 10 measured activation energies of H₂'s reaction with dangling bonds and of the H's loss, with zero-point terms, HSE06 was 0.35 eV off on average (16% of their size). That missed our marks, but beat predicting no change between like cases. The others' mean misses were: HISS 0.36 eV (17%), r²SCAN 0.39 eV (18%). At the Si and Ge of a channel, its barriers counted from H₂ in the gas were on average 0.33 eV too low (21%), and its energies to free an H atom 0.48 eV too high (18%). Some of the measured barriers count from H₂ dissolved in the oxide, which could move that first error by 0.1 eV (6%) either way. Those are all in Si, SiGe, SiC or SiO₂, and no other material's, passivant's or step's energy was checked. In 162 cases drawn at random, a wider search from another seed found a top over 0.1 eV lower in r²SCAN for 11, by up to 1.05 eV (65% of its barrier). In 124 cases, VASP's r²SCAN barrier on the same structures differed by 0.01 eV on average (0.9%). A site alone was relaxed once from the clean stack's structure, with no search for lower forms. ", "notes": ["In HSE06 and r²SCAN the end's H₂ is stretched, so it is bound to the site and not free.", "In r²SCAN another route's start, with the reactants placed otherwise, lies 0.38 eV under this one's, so the barrier from there is that much higher."], "conventions": "The reaction energy is the end's less the start's. Each is this route's own local minimum, with the reactants or the products side by side, and their lowest form can lie well under it. Atoms keep their numbers in the clean stack, but for added ones and the site's own H, which follow those, and z runs across the layers. Each near atom is given in one periodic image, so a bond may cross the cell's edge. An IAO charge is an atom's charge in our DFT code's intrinsic atomic orbitals. This thin cell's gap is wider than the bulk's, so it can hold a carrier on atoms that it would leave in a thick layer.", "bonds_in_HSE06": {"broken": ["Si93–H236", "Si103–H235", "Si103–H236"], "formed": ["Si93–Si103", "H235–H236"]}, "barrier_eV": {"HSE06": 0.78, "HISS": 0.92, "r²SCAN": 0.76}, "reverse_barrier_eV": {"HSE06": 0.5, "HISS": 0.58, "r²SCAN": 0.44}, "reaction_energy_eV": {"HSE06": 0.28, "HISS": 0.35, "r²SCAN": 0.31}, "eV over the neutral dangling bond alone, H₂ in the gas and a hole at the valence edge of Si": {"start": {"HSE06": -0.44, "HISS": -0.7, "r²SCAN": -0.16}, "top": {"HSE06": 0.34, "HISS": 0.22, "r²SCAN": 0.6}, "end": {"HSE06": -0.16, "HISS": -0.35, "r²SCAN": 0.15}}, "agreement_of_the_functionals": {"spread_of_the_barrier": "0.16 eV, or 21% of HSE06's barrier", "all_give_the_reaction_energy_one_sign": true}, "paths": {"HSE06": {"distance_along_it_angstrom": [0.0, 0.63, 1.22, 1.87, 2.31, 2.65, 3.13], "uncorrected_energy_eV": [0.0, 0.16, 0.77, 0.34, 0.29, 0.29, 0.27], "lengths_angstrom": {"Si85–H236": [2.97, 3.27, 3.64, 4.16, 4.48, 4.56, 4.71], "Si93–Si103": [2.92, 2.69, 2.46, 2.33, 2.33, 2.32, 2.32], "Si93–H236": [1.61, 1.62, 2.02, 2.65, 2.87, 3.01, 3.25], "Si103–H235": [1.48, 1.48, 1.59, 1.9, 1.98, 1.94, 1.87], "Si103–H236": [1.61, 1.65, 1.6, 1.81, 1.88, 1.93, 1.93], "H235–H236": [2.17, 1.82, 1.13, 0.79, 0.78, 0.78, 0.78]}}, "r²SCAN": {"distance_along_it_angstrom": [0.0, 0.63, 1.27, 1.7, 2.17, 2.66, 3.08], "uncorrected_energy_eV": [0.0, 0.14, 0.75, 0.46, 0.34, 0.32, 0.31], "lengths_angstrom": {"Si85–H236": [3.0, 3.27, 3.67, 4.0, 4.34, 4.58, 4.78], "Si93–Si103": [2.95, 2.7, 2.45, 2.35, 2.33, 2.33, 2.32], "Si93–H236": [1.62, 1.62, 2.04, 2.47, 2.8, 3.05, 3.29], "Si103–H235": [1.48, 1.48, 1.59, 1.83, 1.92, 1.89, 1.88], "Si103–H236": [1.61, 1.66, 1.61, 1.73, 1.83, 1.89, 1.96], "H235–H236": [2.19, 1.88, 1.13, 0.81, 0.79, 0.78, 0.78]}}}, "hydrogen's_vibrations_in_r²SCAN": {"moving_atoms_with_all_others_held": ["H235", "H236"], "harmonic_modes_per_cm": {"start": [306, 606, 628, 995, 1843, 2209], "top": ["1106i", 454, 620, 814, 1712, 1822], "end": [229, 337, 340, 632, 846, 3797]}, "zero_point_energy_to_add_eV": {"barrier": {"H": -0.072, "D": -0.051}, "reverse_barrier": {"H": -0.047, "D": -0.033}, "reaction_energy": {"H": -0.025, "D": -0.018}}}, "rates": {"about": "Estimates as (kT/h) exp(−barrier/kT), with any zero-point term above, and with no entropy or tunnelling. They are for atoms that already lie as at that end, so the supply of a reactant isn't in them. A barrier under 0.15 eV has none, nor has a path with no top between its ends, or an end that is held or that lies over a dip. The isotope ratio is from the harmonic partition functions of the modes above. An error of 0.1 eV is a factor of 18 at 125 °C, and of 6 at 400 °C.", "forward at 125 °C": {"log10_per_second": {"HSE06": 4.0, "HISS": 2.2, "r²SCAN": 4.2}, "spread_in_decades": 2.0, "rate_over_that_with_D_for_every_moving_H": 2.1}, "forward at 400 °C": {"log10_per_second": {"HSE06": 7.8, "HISS": 6.8, "r²SCAN": 8.0}, "spread_in_decades": 1.2, "rate_over_that_with_D_for_every_moving_H": 1.7}, "reverse at 125 °C": {"log10_per_second": {"HSE06": 7.2, "HISS": 6.2, "r²SCAN": 7.9}, "spread_in_decades": 1.7, "rate_over_that_with_D_for_every_moving_H": 2.3}, "reverse at 400 °C": {"log10_per_second": {"HSE06": 9.8, "HISS": 9.2, "r²SCAN": 10.2}, "spread_in_decades": 1.0, "rate_over_that_with_D_for_every_moving_H": 2.0}}, "electrons_in_HSE06": {"gap of Si, eV": 1.13, "start": {"iao_charges": {"H235": -0.03, "H236": -0.08, "Si103": 0.28, "Si85": 0.01, "Si93": 0.11}, "localised orbitals over the valence edge of Si": [{"eV": 1.11, "spin": "both", "filling": 0.0, "largest_shares": {"Si93": 0.09, "Si103": 0.09, "H236": 0.05, "Si92": 0.04}}]}, "top": {"iao_charges": {"H235": 0.04, "H236": 0.14, "Si103": 0.13, "Si85": 0.01, "Si93": -0.08}}, "end": {"iao_charges": {"H235": 0.1, "H236": 0.12, "Si103": 0.19, "Si85": 0.01, "Si93": -0.1}, "localised orbitals over the valence edge of Si": [{"eV": 1.08, "spin": "both", "filling": 0.0, "largest_shares": {"Si103": 0.16, "Si104": 0.04, "Si87": 0.04, "Si88": 0.04}}]}}, "ends_in_HSE06": {"start": [{"atom": "H235", "bonds_angstrom": {"Si103": 1.48}}, {"atom": "H236", "bonds_angstrom": {"Si103": 1.612, "Si93": 1.613}, "bond_angles_degrees": [129.8]}, {"atom": "Si103", "bonds_angstrom": {"H235": 1.48, "H236": 1.612, "Si92": 2.318, "Si104": 2.376}, "bond_angles_degrees": [89.2, 102.2, 109.4, 113.9, 118.0, 122.4]}, {"atom": "Si85", "bonds_angstrom": {"Si77": 2.37, "Si93": 2.371, "Si74": 2.371, "Si90": 2.372}, "bond_angles_degrees": [102.0, 109.0, 109.3, 111.3, 111.5, 113.5]}, {"atom": "Si93", "bonds_angstrom": {"H236": 1.613, "Si85": 2.371, "Si88": 2.378, "Si102": 2.403}, "bond_angles_degrees": [94.5, 105.8, 109.3, 109.7, 111.6, 125.4]}], "end": [{"atom": "H235", "bonds_angstrom": {"H236": 0.784}}, {"atom": "H236", "bonds_angstrom": {"H235": 0.784}}, {"atom": "Si103", "bonds_angstrom": {"Si92": 2.318, "Si93": 2.322, "Si104": 2.39}, "bond_angles_degrees": [112.8, 113.2, 122.1]}, {"atom": "Si85", "bonds_angstrom": {"Si74": 2.369, "Si90": 2.374, "Si93": 2.376, "Si77": 2.377}, "bond_angles_degrees": [106.2, 107.9, 108.4, 109.7, 111.4, 113.1]}, {"atom": "Si93", "bonds_angstrom": {"Si103": 2.322, "Si85": 2.376, "Si88": 2.404, "Si102": 2.414}, "bond_angles_degrees": [85.5, 102.3, 106.5, 114.3, 118.0, 121.4]}]}, "near_atoms_in_HSE06_angstrom": {"start": {"H236": [-0.13, -0.05, -0.88], "H235": [-0.56, 1.04, 0.95], "Si103": [-0.24, 1.49, -0.43], "Si93": [0.96, -0.78, -1.82], "Si102": [2.67, -1.76, -0.44], "O135": [-1.39, 0.39, 3.01], "Si104": [1.65, 2.93, -0.36], "Si92": [-1.97, 2.27, -1.75], "O106": [3.6, -0.47, -0.02], "Si85": [-0.64, -1.99, -3.08], "O115": [1.91, 2.88, 1.25], "O113": [2.48, -2.66, 0.86], "O215": [-0.66, -2.21, 2.98], "Si88": [2.08, 0.78, -3.23], "Si191": [-1.48, -1.04, 3.78], "Si90": [-2.1, -3.3, -1.75], "Si96": [3.35, 2.15, -1.83], "O209": [-1.6, 3.07, 2.79], "Si127": [-2.22, 1.72, 3.47], "Si87": [-0.59, 3.6, -3.13], "Hf134": [2.5, 2.62, 3.15], "O202": [1.31, 1.56, 4.42], "Si74": [-1.94, -0.54, -4.45], "Si100": [-3.06, 3.91, -0.43], "Si95": [0.76, 4.84, -1.57], "Si94": [3.56, -3.24, -2.0], "Si77": [0.73, -3.35, -4.45], "Si78": [3.47, -0.56, -4.59], "Si82": [-3.33, -4.62, -3.26]}, "top, those over 0.1 Å from the start": {"H236": [0.0, 0.0, 0.0], "H235": [-0.42, 0.81, 0.68], "Si103": [-0.1, 1.41, -0.76], "Si93": [0.87, -0.64, -1.71]}, "end, those over 0.1 Å from the start": {"H236": [-0.55, 0.7, 0.87], "H235": [-0.11, 1.34, 0.99], "Si103": [-0.02, 1.32, -0.88], "Si93": [0.88, -0.66, -1.7], "O115": [1.83, 2.81, 1.24]}}, "other_routes_in_r²SCAN": ["Its top lies 0.02 eV over the given one's.", "Its top lies 0.12 eV over the given one's."], "run_times": ["r²SCAN relaxation in our DFT code (234 atoms): 97 s on 16 vCPUs (AMD EPYC).", "r²SCAN single point with a search for lower states in our DFT code, 5 runs (233 to 235 atoms): 191 to 1,339 s each on 16 vCPUs (AMD EPYC, AMD EPYC 9755, Intel Xeon).", "sketches of the reaction's routes from a model of springs: 5 s on 2 vCPUs (AMD EPYC).", "searches for saddles and their ends with a learned potential, and not DFT (235 atoms): 81 s on one shared H100.", "r²SCAN single point in our DFT code, 3 runs (235 atoms): 82 to 99 s each on 16 vCPUs (Intel Xeon 6975P-C).", "r²SCAN relaxation of a reaction's end in our DFT code, 7 runs (233 to 235 atoms): 131 to 576 s each on 16 vCPUs (Intel Xeon).", "r²SCAN elastic band in our DFT code, 3 runs (235 atoms): 1,174 to 3,197 s each on 16 vCPUs (Intel Xeon).", "HSE06 relaxation in our DFT code (234 atoms): 419 s on 16 vCPUs (AMD EPYC).", "HSE06 single point with a search for lower states in our DFT code, 2 runs (233 to 234 atoms): 37 to 46 s each on one H200.", "HSE06 relaxation of a reaction's end in our DFT code, 2 runs (235 atoms): 346 to 729 s each on 16 vCPUs (AMD EPYC, Intel Xeon).", "HSE06 elastic band in our DFT code (235 atoms): 2,077 s on 32 vCPUs (AMD EPYC).", "HSE06 single point with a search for lower states in our DFT code, 3 runs (235 atoms): 1,131 to 1,247 s each on 32 vCPUs (AMD EPYC, Intel Xeon).", "HSE06 relaxation of a reaction's end in our DFT code (233 atoms): 24 s on one H200.", "HISS single point with a search for lower states in our DFT code, 3 runs (235 atoms): 1,053 to 1,269 s each on 32 vCPUs (AMD EPYC).", "HISS single point with a search for lower states in our DFT code (234 atoms): 94 s on one H100.", "HISS single point with a search for lower states in our DFT code (233 atoms): 55 s on one H200.", "r²SCAN displacements of hydrogen in our DFT code, 3 runs (235 atoms): 396 to 1,017 s each on 16 vCPUs (AMD EPYC, Intel Xeon)."]}